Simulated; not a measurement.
{"series": "XPS lines: the dangling bond left at site 106 in a stack of SiO₂ on Si(001) (model 3), and in stacks of the same bonding, by the stack's biaxial strain", "what_changes": "the stack's biaxial strain. The atom with the hole differs too, as each member says", "about": "These values are gathered from the members' own records, and the series may have further members that aren't given here. A pair of members is compared in the methods that have both. The methods disagree on it if two put it in opposite orders, each by more than any stated margin, and it's otherwise too close to tell if one is within that margin. Signs are counted likewise. A percentage is null where the mean size is within the margin. Agreement between methods doesn't show that they're right.", "quantities": [{"quantity": "the change that the defect makes in an atom's O 1s binding energy, in eV, with the defect in charge −1", "methods_and_checks": ["XPS binding energies by ΔSCF in VASP 6.6.1, with plane waves to 420 eV and PAW potentials, in the screened hybrid HSE06, the meta-GGA r²SCAN and the GGA PBEsol, each self-consistent. A binding energy is the total energy with one core electron taken from one atom, less the ground state's, with the atoms held. The valence electrons relax about the hole. The hole is spherical and has no spin, and the other core electrons are frozen, so there are no multiplets, spin–orbit splittings, satellites or widths. The structures were relaxed beforehand in our DFT code's HSE06. The runs have the one k-point (¼, ¼, ¼). The electron leaves the cell, and the hole's periodic images are removed by this study's own solution of Komsa and Pasquarello's model, with the layers' calculated optical permittivities. That leaves a lone hole at its nearest interface, with the thick layer on each side going on for ever, and with any layer of under 8.5 Å between them as it is. No layer has free carriers. The defect has the lowest form that a search found near its site, from starts that were built by rule or proposed by learned potentials. It's named as it was built, and its bonds show what it became. Only a few of the added and near atoms have a hole. Most near ones were picked for a bond to an added atom or for the largest change of their potential in our DFT code, so they aren't typical. Each charge has the spin that a search for lower electronic states found in our DFT code, and keeps it with the hole. Of the charges that stayed at the defect, those given are up to three that HSE06 has lowest as the Fermi level crosses the gap of Si, with the one at its top, and the neutral one of a bare O vacancy. None under −4 was tried, and those over +4 only for some impurities and added protons. The defect's own images are removed by that model too, with static permittivities, and its cell is lined up with the clean stack at the far atoms. Each binding energy is calculated as a difference from the same line in a gas, and put on an absolute scale by the measured O 1s at 539.9 eV in H₂O (as given in Huang, J. Chem. Theory Comput., 20, 7990, 2024). A shift uses no measured value. The valence edge of Si is its bulk's, at the layer's middle in the clean stack, in each functional's own bands, and a crystal's includes spin–orbit coupling. Its distance from this cell's last filled level is our DFT code's, with r²SCAN's for PBEsol. A measurement from the Fermi level is higher by that level's height over the edge. Against measurements, this study's HSE06 values (r²SCAN's at metals) were off on average by 0.32 eV (28.4%) in 55 shifts of atoms at interfaces or defects (with the right sign in 50 of the 51 of 0.3 eV or more), 0.33 eV (12.1%) in 16 shifts between layers (with the right sign in 16 of the 16 of 0.3 eV or more) and 0.42 eV (42% of a typical shift of 1 eV) in 38 lines counted from another element's or from a metal's Fermi level. Our marks are 25% with nine right signs in ten for each of the first two groups, and 0.5 eV for the third. By those, the first misses. Without GeO₂'s values, whose miss led us to change Ge's PAW file, the first group was 0.29 eV (26.6%) off, and the first misses. 49 more measured values have no calculated one. A measured peak's assignment to a bonding is itself often inferred, and some were measured on another shell, as Ga's and Ge's 3d. Of the shifts in the first two groups, O's 12 were 0.50 eV (32.1%) off. As a test of the frozen core, HSE06's shifts between gas molecules were set against all-electron ΔSCF in PySCF: O 1s was, on average over 15 shifts, 0.02 eV (1%) off. Each value is one atom's, in one small model, and atoms of one bonding differ by a few tenths of an eV in a glass. The core is frozen but for the hole."], "members": [{"member": "+1.5%: a dangling bond on Si, backed by three Si (a centre of the Pb family) (built at H106), 0.7 Å into the Si from interface 1: O174, 3.1 Å from the defect's centre, with bonds to two Si", "HSE06": -0.72, "r²SCAN": -0.7, "PBEsol": -0.62}, {"member": "-1.5%: a dangling bond on Si, backed by three Si (a centre of the Pb family) (built at H106), 0.7 Å into the Si from interface 1: O174, 3.1 Å from the defect's centre, with bonds to two Si", "HSE06": -0.69, "r²SCAN": -0.67, "PBEsol": -0.59}, {"member": "0%: a dangling bond on Si, backed by three Si (a centre of the Pb family) (built at H106), 0.7 Å into the Si from interface 1: O174, 3.1 Å from the defect's centre, with bonds to two Si", "HSE06": -0.71, "r²SCAN": -0.69, "PBEsol": -0.61}], "agreement": {"margin": 0.1, "all methods": {"on_each_member's_sign": {"agree": 3, "disagree": 0}, "on_each_pair's_order": {"agree": 0, "disagree": 0, "too_close_to_tell": 3}}, "r²SCAN against HSE06": {"on_each_member's_sign": {"agree": 3, "disagree": 0}, "on_each_pair's_order": {"agree": 0, "disagree": 0, "too_close_to_tell": 3}, "mean_difference": 0.02, "mean_absolute_difference_as_percent_of_the_mean_size": 2.8, "mean_absolute_difference_in_changes_between_members_as_percent_of_their_mean_size": null}, "PBEsol against HSE06": {"on_each_member's_sign": {"agree": 3, "disagree": 0}, "on_each_pair's_order": {"agree": 0, "disagree": 0, "too_close_to_tell": 3}, "mean_difference": 0.1, "mean_absolute_difference_as_percent_of_the_mean_size": 14.2, "mean_absolute_difference_in_changes_between_members_as_percent_of_their_mean_size": null}}}, {"quantity": "the change that the defect makes in an atom's Si 2p binding energy, in eV, with the defect in charge −1", "methods_and_checks": ["XPS binding energies by ΔSCF in VASP 6.6.1, with plane waves to 420 eV and PAW potentials, in the screened hybrid HSE06, the meta-GGA r²SCAN and the GGA PBEsol, each self-consistent. A binding energy is the total energy with one core electron taken from one atom, less the ground state's, with the atoms held. The valence electrons relax about the hole. The hole is spherical and has no spin, and the other core electrons are frozen, so there are no multiplets, spin–orbit splittings, satellites or widths. The structures were relaxed beforehand in our DFT code's HSE06. The runs have the one k-point (¼, ¼, ¼). The electron leaves the cell, and the hole's periodic images are removed by this study's own solution of Komsa and Pasquarello's model, with the layers' calculated optical permittivities. That leaves a lone hole at its nearest interface, with the thick layer on each side going on for ever, and with any layer of under 8.5 Å between them as it is. No layer has free carriers. The defect has the lowest form that a search found near its site, from starts that were built by rule or proposed by learned potentials. It's named as it was built, and its bonds show what it became. Only a few of the added and near atoms have a hole. Most near ones were picked for a bond to an added atom or for the largest change of their potential in our DFT code, so they aren't typical. Each charge has the spin that a search for lower electronic states found in our DFT code, and keeps it with the hole. Of the charges that stayed at the defect, those given are up to three that HSE06 has lowest as the Fermi level crosses the gap of Si, with the one at its top, and the neutral one of a bare O vacancy. None under −4 was tried, and those over +4 only for some impurities and added protons. The defect's own images are removed by that model too, with static permittivities, and its cell is lined up with the clean stack at the far atoms. Each binding energy is calculated as a difference from the same line in a gas, and put on an absolute scale by the measured Si 2p at 107.3 eV in SiH₄ (as given in Ozaki, arXiv:1607.05544, 2016). A shift uses no measured value. The valence edge of Si is its bulk's, at the layer's middle in the clean stack, in each functional's own bands, and a crystal's includes spin–orbit coupling. Its distance from this cell's last filled level is our DFT code's, with r²SCAN's for PBEsol. A measurement from the Fermi level is higher by that level's height over the edge. Against measurements, this study's HSE06 values (r²SCAN's at metals) were off on average by 0.32 eV (28.4%) in 55 shifts of atoms at interfaces or defects (with the right sign in 50 of the 51 of 0.3 eV or more), 0.33 eV (12.1%) in 16 shifts between layers (with the right sign in 16 of the 16 of 0.3 eV or more) and 0.42 eV (42% of a typical shift of 1 eV) in 38 lines counted from another element's or from a metal's Fermi level. Our marks are 25% with nine right signs in ten for each of the first two groups, and 0.5 eV for the third. By those, the first misses. Without GeO₂'s values, whose miss led us to change Ge's PAW file, the first group was 0.29 eV (26.6%) off, and the first misses. 49 more measured values have no calculated one. A measured peak's assignment to a bonding is itself often inferred, and some were measured on another shell, as Ga's and Ge's 3d. Of the shifts in the first two groups, Si's 36 were 0.20 eV (10.8%) off. As a test of the frozen core, HSE06's shifts between gas molecules were set against all-electron ΔSCF in PySCF: Si 2p was, on average over 5 shifts, 0.26 eV (12%) too large. Each value is one atom's, in one small model, and atoms of one bonding differ by a few tenths of an eV in a glass. The core is frozen but for the hole."], "members": [{"member": "+1.5%: a dangling bond on Si, backed by three Si (a centre of the Pb family) (built at H106), 0.7 Å into the Si from interface 1: Si100, 0.0 Å from the defect's centre, with bonds to three Si", "HSE06": -1.57, "r²SCAN": -1.56, "PBEsol": -1.33}, {"member": "-1.5%: a dangling bond on Si, backed by three Si (a centre of the Pb family) (built at H106), 0.7 Å into the Si from interface 1: Si100, 0.0 Å from the defect's centre, with bonds to three Si", "HSE06": -1.52, "r²SCAN": -1.5, "PBEsol": -1.28}, {"member": "0%: a dangling bond on Si, backed by three Si (a centre of the Pb family) (built at H106), 0.7 Å into the Si from interface 1: Si100, 0.0 Å from the defect's centre, with bonds to three Si", "HSE06": -1.55, "r²SCAN": -1.53, "PBEsol": -1.31}], "agreement": {"margin": 0.1, "all methods": {"on_each_member's_sign": {"agree": 3, "disagree": 0}, "on_each_pair's_order": {"agree": 0, "disagree": 0, "too_close_to_tell": 3}}, "r²SCAN against HSE06": {"on_each_member's_sign": {"agree": 3, "disagree": 0}, "on_each_pair's_order": {"agree": 0, "disagree": 0, "too_close_to_tell": 3}, "mean_difference": 0.0167, "mean_absolute_difference_as_percent_of_the_mean_size": 1.1, "mean_absolute_difference_in_changes_between_members_as_percent_of_their_mean_size": null}, "PBEsol against HSE06": {"on_each_member's_sign": {"agree": 3, "disagree": 0}, "on_each_pair's_order": {"agree": 0, "disagree": 0, "too_close_to_tell": 3}, "mean_difference": 0.24, "mean_absolute_difference_as_percent_of_the_mean_size": 15.5, "mean_absolute_difference_in_changes_between_members_as_percent_of_their_mean_size": null}}}, {"quantity": "the change that the defect makes in an atom's O 1s binding energy, in eV, with the defect in charge 0", "methods_and_checks": ["XPS binding energies by ΔSCF in VASP 6.6.1, with plane waves to 420 eV and PAW potentials, in the screened hybrid HSE06, the meta-GGA r²SCAN and the GGA PBEsol, each self-consistent. A binding energy is the total energy with one core electron taken from one atom, less the ground state's, with the atoms held. The valence electrons relax about the hole. The hole is spherical and has no spin, and the other core electrons are frozen, so there are no multiplets, spin–orbit splittings, satellites or widths. The structures were relaxed beforehand in our DFT code's HSE06. The runs have the one k-point (¼, ¼, ¼). The electron leaves the cell, and the hole's periodic images are removed by this study's own solution of Komsa and Pasquarello's model, with the layers' calculated optical permittivities. That leaves a lone hole at its nearest interface, with the thick layer on each side going on for ever, and with any layer of under 8.5 Å between them as it is. No layer has free carriers. The defect has the lowest form that a search found near its site, from starts that were built by rule or proposed by learned potentials. It's named as it was built, and its bonds show what it became. Only a few of the added and near atoms have a hole. Most near ones were picked for a bond to an added atom or for the largest change of their potential in our DFT code, so they aren't typical. Each charge has the spin that a search for lower electronic states found in our DFT code, and keeps it with the hole. Of the charges that stayed at the defect, those given are up to three that HSE06 has lowest as the Fermi level crosses the gap of Si, with the one at its top, and the neutral one of a bare O vacancy. None under −4 was tried, and those over +4 only for some impurities and added protons. The defect's own images are removed by that model too, with static permittivities, and its cell is lined up with the clean stack at the far atoms. Each binding energy is calculated as a difference from the same line in a gas, and put on an absolute scale by the measured O 1s at 539.9 eV in H₂O (as given in Huang, J. Chem. Theory Comput., 20, 7990, 2024). A shift uses no measured value. The valence edge of Si is its bulk's, at the layer's middle in the clean stack, in each functional's own bands, and a crystal's includes spin–orbit coupling. Its distance from this cell's last filled level is our DFT code's, with r²SCAN's for PBEsol. A measurement from the Fermi level is higher by that level's height over the edge. Against measurements, this study's HSE06 values (r²SCAN's at metals) were off on average by 0.32 eV (28.4%) in 55 shifts of atoms at interfaces or defects (with the right sign in 50 of the 51 of 0.3 eV or more), 0.33 eV (12.1%) in 16 shifts between layers (with the right sign in 16 of the 16 of 0.3 eV or more) and 0.42 eV (42% of a typical shift of 1 eV) in 38 lines counted from another element's or from a metal's Fermi level. Our marks are 25% with nine right signs in ten for each of the first two groups, and 0.5 eV for the third. By those, the first misses. Without GeO₂'s values, whose miss led us to change Ge's PAW file, the first group was 0.29 eV (26.6%) off, and the first misses. 49 more measured values have no calculated one. A measured peak's assignment to a bonding is itself often inferred, and some were measured on another shell, as Ga's and Ge's 3d. Of the shifts in the first two groups, O's 12 were 0.50 eV (32.1%) off. As a test of the frozen core, HSE06's shifts between gas molecules were set against all-electron ΔSCF in PySCF: O 1s was, on average over 15 shifts, 0.02 eV (1%) off. Each value is one atom's, in one small model, and atoms of one bonding differ by a few tenths of an eV in a glass. The core is frozen but for the hole."], "members": [{"member": "+1.5%: a dangling bond on Si, backed by three Si (a centre of the Pb family) (built at H106), 0.9 Å into the Si from interface 1: O174, 3.1 Å from the defect's centre, with bonds to two Si", "HSE06": -0.01, "r²SCAN": -0.03, "PBEsol": -0.05}, {"member": "-1.5%: a dangling bond on Si, backed by three Si (a centre of the Pb family) (built at H106), 0.9 Å into the Si from interface 1: O174, 3.1 Å from the defect's centre, with bonds to two Si", "HSE06": -0.01, "r²SCAN": -0.04}, {"member": "0%: a dangling bond on Si, backed by three Si (a centre of the Pb family) (built at H106), 0.9 Å into the Si from interface 1: O174, 3.1 Å from the defect's centre, with bonds to two Si", "HSE06": -0.01, "r²SCAN": -0.03}], "agreement": {"margin": 0.1, "all methods": {"on_each_member's_sign": {"agree": 0, "disagree": 0, "too_close_to_tell": 3}, "on_each_pair's_order": {"agree": 0, "disagree": 0, "too_close_to_tell": 3}}, "r²SCAN against HSE06": {"on_each_member's_sign": {"agree": 0, "disagree": 0, "too_close_to_tell": 3}, "on_each_pair's_order": {"agree": 0, "disagree": 0, "too_close_to_tell": 3}, "mean_difference": -0.0233, "mean_absolute_difference_as_percent_of_the_mean_size": null, "mean_absolute_difference_in_changes_between_members_as_percent_of_their_mean_size": null}}}]}